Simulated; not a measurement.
{"series": "Guests in place of Co at the coincidence interface of B20 CoSi(001) with Ti-terminated TiN(111)", "what_changes": "the guest", "about": "These values are gathered from the members' own records, and the series may have further members that aren't given here. A pair of members is compared in the methods that have both. The methods disagree on it if two put it in opposite orders, each by more than any stated margin, and it's otherwise too close to tell if one is within that margin. Signs are counted likewise. A percentage is null where the mean size is within the margin. Agreement between methods doesn't show that they're right.", "quantities": [{"quantity": "segregation energy, in eV: the guest's lowest form at the interface less its lowest in the bulk, so negative where it's bound", "methods_and_checks": [{"for": ["Al in place of Co", "Si in place of Co", "P in place of Co", "Cl in place of Co"], "about": "r²SCAN relaxations, from a learned potential's search, with the other methods as single points on those structures, scaled to their own lattices. They're at 0 K, with one guest in a small periodic cell. A guest is kept to its named sort of site, in the bulk too, though it may prefer another. In our tests on 6 cases at interfaces, twice the area moved the lowest segregation energy by 0.04 eV on average (8% of the mean size, and at most 0.11 eV), and the change in the work of separation by 0.07 eV on average (8% of the mean size, and at most 0.18 eV). Harder searches on other potentials found a form over 0.05 eV lower, in the bulk or at the interface, in none of 20 random cases, and on the faces in 4 of 20. None of those tests had a compound wire or SiO2. The perfect crystal's energy, from which a segregation energy counts, is corrected to a cell of 432 sites, by r²SCAN's change there, in every method. Too few measurements could be compared to pass or fail our segregation energies at interfaces. Against the only one, a loosely measured enthalpy at Al's interface with Al₂O₃, r²SCAN bound the guest too weakly, by 57% of the measured size."}, {"for": ["Mn in place of Co"], "about": "r²SCAN relaxations, from a learned potential's search, with the other methods as single points on those structures, scaled to their own lattices. They're at 0 K, with one guest in a small periodic cell. A guest is kept to its named sort of site, in the bulk too, though it may prefer another. In our tests on 6 cases at interfaces, twice the area moved the lowest segregation energy by 0.04 eV on average (8% of the mean size, and at most 0.11 eV), and the change in the work of separation by 0.07 eV on average (8% of the mean size, and at most 0.18 eV). Harder searches on other potentials found a form over 0.05 eV lower, in the bulk or at the interface, in none of 20 random cases, and on the faces in 4 of 20. None of those tests had a compound wire or SiO2. Too few measurements could be compared to pass or fail our segregation energies at interfaces. Against the only one, a loosely measured enthalpy at Al's interface with Al₂O₃, r²SCAN bound the guest too weakly, by 57% of the measured size."}, {"for": ["Cu in place of Co", "Ru in place of Co"], "about": "r²SCAN relaxations, from a learned potential's search, with the other methods as single points on those structures, scaled to their own lattices. They're at 0 K, with one guest in a small periodic cell. A guest is kept to its named sort of site, in the bulk too, though it may prefer another. In our tests on 6 cases at interfaces, twice the area moved the lowest segregation energy by 0.04 eV on average (8% of the mean size, and at most 0.11 eV), and the change in the work of separation by 0.07 eV on average (8% of the mean size, and at most 0.18 eV). Harder searches on other potentials found a form over 0.05 eV lower, in the bulk or at the interface, in none of 20 random cases, and on the faces in 4 of 20. None of those tests had a compound wire or SiO2. Too few measurements could be compared to pass or fail our segregation energies at interfaces. Against the only one, a loosely measured enthalpy at Al's interface with Al₂O₃, r²SCAN bound the guest too weakly, by 57% of the measured size."}], "members": [{"member": "Al in place of Co", "note": "r²SCAN gives CoSi moments here that are probably that functional's error, and which have moved its values at such interfaces by up to about 30%. So the other methods are the better guide. In r²SCAN, at the interface, the cell without the guest is magnetic, which may be an artefact.", "r²SCAN": -1.3, "PBEsol": -1.35, "RPBE": -1.24}, {"member": "Si in place of Co", "note": "r²SCAN gives CoSi moments here that are probably that functional's error, and which have moved its values at such interfaces by up to about 30%. So the other methods are the better guide. In r²SCAN, at the interface, the cell without the guest is magnetic, which may be an artefact.", "r²SCAN": -1.69, "PBEsol": -1.74, "RPBE": -1.63}, {"member": "P in place of Co", "note": "r²SCAN gives CoSi moments here that are probably that functional's error, and which have moved its values at such interfaces by up to about 30%. So the other methods are the better guide. In r²SCAN, at the interface, the cell without the guest is magnetic, which may be an artefact.", "r²SCAN": -3.12, "PBEsol": -3.04, "RPBE": -2.77}, {"member": "Cl in place of Co", "note": "r²SCAN gives CoSi moments here that are probably that functional's error, and which have moved its values at such interfaces by up to about 30%. So the other methods are the better guide. In r²SCAN, at the interface, the cell without the guest is magnetic, which may be an artefact.", "r²SCAN": -3.94, "PBEsol": -3.67, "RPBE": -3.49}, {"member": "Mn in place of Co", "r²SCAN": -0.77, "RPBE": -0.4}, {"member": "Cu in place of Co", "note": "r²SCAN gives CoSi moments here that are probably that functional's error, and which have moved its values at such interfaces by up to about 30%. So the other methods are the better guide. In r²SCAN, at the interface, the cell without the guest is magnetic, which may be an artefact.", "r²SCAN": -0.56, "PBEsol": -0.59, "RPBE": -0.63}, {"member": "Ru in place of Co", "note": "r²SCAN gives CoSi moments here that are probably that functional's error, and which have moved its values at such interfaces by up to about 30%. So the other methods are the better guide. In r²SCAN, at the interface, the cell without the guest is magnetic, which may be an artefact.", "r²SCAN": -0.83, "PBEsol": -0.8, "RPBE": -0.69}], "agreement": {"margin": 0.05, "all methods": {"on_each_member's_sign": {"agree": 7, "disagree": 0}, "on_each_pair's_order": {"agree": 20, "disagree": 1}}, "RPBE against r²SCAN": {"on_each_member's_sign": {"agree": 7, "disagree": 0}, "on_each_pair's_order": {"agree": 20, "disagree": 1}, "mean_difference": 0.194, "mean_absolute_difference_as_percent_of_the_mean_size": 12.3, "mean_absolute_difference_in_changes_between_members_as_percent_of_their_mean_size": 15.7}, "PBEsol against r²SCAN": {"on_each_member's_sign": {"agree": 6, "disagree": 0}, "on_each_pair's_order": {"agree": 15, "disagree": 0}, "mean_difference": 0.0417, "mean_absolute_difference_as_percent_of_the_mean_size": 4.5, "mean_absolute_difference_in_changes_between_members_as_percent_of_their_mean_size": 8.5}}}, {"quantity": "change in the ideal work of separation, in eV for each guest, when the interface is parted into two free faces, with the guest on the face of the wire", "methods_and_checks": [{"for": ["Al in place of Co", "Si in place of Co", "Cl in place of Co", "Cu in place of Co", "Ru in place of Co"], "about": "r²SCAN relaxations, from a learned potential's search, with the other methods as single points on those structures, scaled to their own lattices. They're at 0 K, with one guest in a small periodic cell. A guest is kept to its named sort of site, in the bulk too, though it may prefer another. In our tests on 6 cases at interfaces, twice the area moved the lowest segregation energy by 0.04 eV on average (8% of the mean size, and at most 0.11 eV), and the change in the work of separation by 0.07 eV on average (8% of the mean size, and at most 0.18 eV). Harder searches on other potentials found a form over 0.05 eV lower, in the bulk or at the interface, in none of 20 random cases, and on the faces in 4 of 20. None of those tests had a compound wire or SiO2. This sort missed its lab check, of the sign of a guest's effect on adhesion. With the guest in the lowest form that counted on either face, r²SCAN (in some cases r²SCAN+rVV10) had the right sign in 12 of 13 cases where it lowers a measured adhesion, and in 6 of 11 where it raises one (3 of 11 before we found values on oxides' faces unsound, and stopped counting them). With the guest kept on the wire's face those were 9 of 13 and 9 of 11. Most of the measurements are loose, and a bare face can be far more reactive than a real one."}, {"for": ["Mn in place of Co"], "about": "r²SCAN relaxations, from a learned potential's search, with the other methods as single points on those structures, scaled to their own lattices. They're at 0 K, with one guest in a small periodic cell. A guest is kept to its named sort of site, in the bulk too, though it may prefer another. In our tests on 6 cases at interfaces, twice the area moved the lowest segregation energy by 0.04 eV on average (8% of the mean size, and at most 0.11 eV), and the change in the work of separation by 0.07 eV on average (8% of the mean size, and at most 0.18 eV). Harder searches on other potentials found a form over 0.05 eV lower, in the bulk or at the interface, in none of 20 random cases, and on the faces in 4 of 20. None of those tests had a compound wire or SiO2. This sort missed its lab check, of the sign of a guest's effect on adhesion. With the guest in the lowest form that counted on either face, r²SCAN (in some cases r²SCAN+rVV10) had the right sign in 12 of 13 cases where it lowers a measured adhesion, and in 6 of 11 where it raises one (3 of 11 before we found values on oxides' faces unsound, and stopped counting them). With the guest kept on the wire's face those were 9 of 13 and 9 of 11. Most of the measurements are loose, and a bare face can be far more reactive than a real one."}], "members": [{"member": "Al in place of Co", "note": "r²SCAN gives CoSi moments here that are probably that functional's error, and which have moved its values at such interfaces by up to about 30%. So the other methods are the better guide. In r²SCAN, at the interface, the cell without the guest is magnetic, which may be an artefact. In r²SCAN, PBEsol and RPBE, on the faces, the cell without the guest is magnetic, and the guest can change its moments. The clean CoSi parts more easily within itself, so this isn't where the joint would break, and its own atoms may also gain by staying on the other face.", "r²SCAN": -0.04, "PBEsol": -0.19, "RPBE": 0.0}, {"member": "Si in place of Co", "note": "r²SCAN gives CoSi moments here that are probably that functional's error, and which have moved its values at such interfaces by up to about 30%. So the other methods are the better guide. In r²SCAN, at the interface, the cell without the guest is magnetic, which may be an artefact. In r²SCAN, PBEsol and RPBE, on the faces, the cell without the guest is magnetic, and the guest can change its moments. The clean CoSi parts more easily within itself, so this isn't where the joint would break, and its own atoms may also gain by staying on the other face.", "r²SCAN": -0.45, "PBEsol": -0.6, "RPBE": -0.48}, {"member": "Cl in place of Co", "note": "r²SCAN gives CoSi moments here that are probably that functional's error, and which have moved its values at such interfaces by up to about 30%. So the other methods are the better guide. In r²SCAN, at the interface, the cell without the guest is magnetic, which may be an artefact. In r²SCAN, PBEsol and RPBE, on the faces, the cell without the guest is magnetic, and the guest can change its moments. The clean CoSi parts more easily within itself, so this isn't where the joint would break, and its own atoms may also gain by staying on the other face.", "r²SCAN": -3.83, "PBEsol": -3.45, "RPBE": -3.76}, {"member": "Mn in place of Co", "r²SCAN": 0.4, "RPBE": 0.17}, {"member": "Cu in place of Co", "note": "r²SCAN gives CoSi moments here that are probably that functional's error, and which have moved its values at such interfaces by up to about 30%. So the other methods are the better guide. In r²SCAN, at the interface, the cell without the guest is magnetic, which may be an artefact. In r²SCAN, PBEsol and RPBE, on the faces, the cell without the guest is magnetic, and the guest can change its moments. The clean CoSi parts more easily within itself, so this isn't where the joint would break, and its own atoms may also gain by staying on the other face.", "r²SCAN": -0.35, "PBEsol": -0.45, "RPBE": -0.34}, {"member": "Ru in place of Co", "note": "r²SCAN gives CoSi moments here that are probably that functional's error, and which have moved its values at such interfaces by up to about 30%. So the other methods are the better guide. In r²SCAN, at the interface, the cell without the guest is magnetic, which may be an artefact. In r²SCAN, PBEsol and RPBE, on the faces, the cell without the guest is magnetic, and the guest can change its moments. The clean CoSi parts more easily within itself, so this isn't where the joint would break, and its own atoms may also gain by staying on the other face.", "r²SCAN": 0.34, "PBEsol": 0.34, "RPBE": 0.29}], "agreement": {"margin": 0.05, "all methods": {"on_each_member's_sign": {"agree": 5, "disagree": 0, "too_close_to_tell": 1}, "on_each_pair's_order": {"agree": 14, "disagree": 1}}, "RPBE against r²SCAN": {"on_each_member's_sign": {"agree": 5, "disagree": 0, "too_close_to_tell": 1}, "on_each_pair's_order": {"agree": 14, "disagree": 1}, "mean_difference": -0.0317, "mean_absolute_difference_as_percent_of_the_mean_size": 7.9, "mean_absolute_difference_in_changes_between_members_as_percent_of_their_mean_size": 7.6}, "PBEsol against r²SCAN": {"on_each_member's_sign": {"agree": 4, "disagree": 0, "too_close_to_tell": 1}, "on_each_pair's_order": {"agree": 10, "disagree": 0}, "mean_difference": -0.004, "mean_absolute_difference_as_percent_of_the_mean_size": 15.6, "mean_absolute_difference_in_changes_between_members_as_percent_of_their_mean_size": 13.8}}}, {"quantity": "change in the ideal work of separation, in eV for each guest, when the interface is parted into two free faces, with the guest on the face of the other material", "methods_and_checks": [{"for": ["Al in place of Co", "Si in place of Co", "Cl in place of Co", "Cu in place of Co", "Ru in place of Co"], "about": "r²SCAN relaxations, from a learned potential's search, with the other methods as single points on those structures, scaled to their own lattices. They're at 0 K, with one guest in a small periodic cell. A guest is kept to its named sort of site, in the bulk too, though it may prefer another. In our tests on 6 cases at interfaces, twice the area moved the lowest segregation energy by 0.04 eV on average (8% of the mean size, and at most 0.11 eV), and the change in the work of separation by 0.07 eV on average (8% of the mean size, and at most 0.18 eV). Harder searches on other potentials found a form over 0.05 eV lower, in the bulk or at the interface, in none of 20 random cases, and on the faces in 4 of 20. None of those tests had a compound wire or SiO2. This sort missed its lab check, of the sign of a guest's effect on adhesion. With the guest in the lowest form that counted on either face, r²SCAN (in some cases r²SCAN+rVV10) had the right sign in 12 of 13 cases where it lowers a measured adhesion, and in 6 of 11 where it raises one (3 of 11 before we found values on oxides' faces unsound, and stopped counting them). With the guest kept on the wire's face those were 9 of 13 and 9 of 11. Most of the measurements are loose, and a bare face can be far more reactive than a real one."}, {"for": ["Mn in place of Co"], "about": "r²SCAN relaxations, from a learned potential's search, with the other methods as single points on those structures, scaled to their own lattices. They're at 0 K, with one guest in a small periodic cell. A guest is kept to its named sort of site, in the bulk too, though it may prefer another. In our tests on 6 cases at interfaces, twice the area moved the lowest segregation energy by 0.04 eV on average (8% of the mean size, and at most 0.11 eV), and the change in the work of separation by 0.07 eV on average (8% of the mean size, and at most 0.18 eV). Harder searches on other potentials found a form over 0.05 eV lower, in the bulk or at the interface, in none of 20 random cases, and on the faces in 4 of 20. None of those tests had a compound wire or SiO2. This sort missed its lab check, of the sign of a guest's effect on adhesion. With the guest in the lowest form that counted on either face, r²SCAN (in some cases r²SCAN+rVV10) had the right sign in 12 of 13 cases where it lowers a measured adhesion, and in 6 of 11 where it raises one (3 of 11 before we found values on oxides' faces unsound, and stopped counting them). With the guest kept on the wire's face those were 9 of 13 and 9 of 11. Most of the measurements are loose, and a bare face can be far more reactive than a real one."}], "members": [{"member": "Al in place of Co", "note": "r²SCAN gives CoSi moments here that are probably that functional's error, and which have moved its values at such interfaces by up to about 30%. So the other methods are the better guide. In r²SCAN, at the interface, the cell without the guest is magnetic, which may be an artefact. In r²SCAN, PBEsol and RPBE, on the faces, the cell without the guest is magnetic, and the guest can change its moments. The clean CoSi parts more easily within itself, so this isn't where the joint would break, and its own atoms may also gain by staying on the other face.", "r²SCAN": 0.51, "PBEsol": 0.34, "RPBE": 0.45}, {"member": "Si in place of Co", "note": "r²SCAN gives CoSi moments here that are probably that functional's error, and which have moved its values at such interfaces by up to about 30%. So the other methods are the better guide. In r²SCAN, at the interface, the cell without the guest is magnetic, which may be an artefact. In r²SCAN, PBEsol and RPBE, on the faces, the cell without the guest is magnetic, and the guest can change its moments. The clean CoSi parts more easily within itself, so this isn't where the joint would break, and its own atoms may also gain by staying on the other face.", "r²SCAN": -0.61, "PBEsol": -0.57, "RPBE": -0.62}, {"member": "Cl in place of Co", "note": "r²SCAN gives CoSi moments here that are probably that functional's error, and which have moved its values at such interfaces by up to about 30%. So the other methods are the better guide. In r²SCAN, at the interface, the cell without the guest is magnetic, which may be an artefact. In r²SCAN, PBEsol and RPBE, on the faces, the cell without the guest is magnetic, and the guest can change its moments. The clean CoSi parts more easily within itself, so this isn't where the joint would break, and its own atoms may also gain by staying on the other face.", "r²SCAN": -5.44, "PBEsol": -5.27, "RPBE": -5.3}, {"member": "Mn in place of Co", "r²SCAN": 1.44, "RPBE": 1.21}, {"member": "Cu in place of Co", "note": "r²SCAN gives CoSi moments here that are probably that functional's error, and which have moved its values at such interfaces by up to about 30%. So the other methods are the better guide. In r²SCAN, at the interface, the cell without the guest is magnetic, which may be an artefact. In r²SCAN, PBEsol and RPBE, on the faces, the cell without the guest is magnetic, and the guest can change its moments. The clean CoSi parts more easily within itself, so this isn't where the joint would break, and its own atoms may also gain by staying on the other face.", "r²SCAN": 0.54, "PBEsol": 0.35, "RPBE": 0.12}, {"member": "Ru in place of Co", "note": "r²SCAN gives CoSi moments here that are probably that functional's error, and which have moved its values at such interfaces by up to about 30%. So the other methods are the better guide. In r²SCAN, at the interface, the cell without the guest is magnetic, which may be an artefact. In r²SCAN, PBEsol and RPBE, on the faces, the cell without the guest is magnetic, and the guest can change its moments. The clean CoSi parts more easily within itself, so this isn't where the joint would break, and its own atoms may also gain by staying on the other face.", "r²SCAN": 1.79, "PBEsol": 1.63, "RPBE": 1.31}], "agreement": {"margin": 0.05, "all methods": {"on_each_member's_sign": {"agree": 6, "disagree": 0}, "on_each_pair's_order": {"agree": 14, "disagree": 0, "too_close_to_tell": 1}}, "RPBE against r²SCAN": {"on_each_member's_sign": {"agree": 6, "disagree": 0}, "on_each_pair's_order": {"agree": 14, "disagree": 0, "too_close_to_tell": 1}, "mean_difference": -0.177, "mean_absolute_difference_as_percent_of_the_mean_size": 13.0, "mean_absolute_difference_in_changes_between_members_as_percent_of_their_mean_size": 10.6}, "PBEsol against r²SCAN": {"on_each_member's_sign": {"agree": 5, "disagree": 0}, "on_each_pair's_order": {"agree": 9, "disagree": 0, "too_close_to_tell": 1}, "mean_difference": -0.062, "mean_absolute_difference_as_percent_of_the_mean_size": 8.2, "mean_absolute_difference_in_changes_between_members_as_percent_of_their_mean_size": 6.0}}}]}